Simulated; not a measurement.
{"property": "XPS core-level shifts at a defect", "host": "4H-SiC", "formula": "SiC", "space_group": "P6_3mc", "defect": "N on a site of C next to an interstitial N", "symbol": "N_C–N_i(0)", "charge": 0, "series": ["Core-level shifts of N in 4H-SiC", "Core-level shifts of the host's atoms around a guest on a site of C next to an interstitial N in 4H-SiC"], "method": "Every value is calculated by DFT, and not measured, in the plane-wave PAW program VASP 6.6.1. The cell has 160 sites, on a lattice from r²SCAN in our DFT code, with one mean-value k-point, a cutoff of 410 eV and the PAW files C, N and Si_GW. The start is the lowest state of this charge in an earlier search of many sites, shapes and spins, in r²SCAN and HSE06. Its relaxation is in the meta-GGA r²SCAN, as a closed shell. That state's bonds, charges and core levels are used to choose at most three atoms, within 5.5 Å of the defect. On that structure, r²SCAN, the screened hybrid HSE06 and the GGA PBEsol give each one's binding energy as the difference of two total energies (ΔSCF), without and with a whole core hole. Its electron leaves the cell, the valence electrons relax, and the atoms and the other core electrons are held. The hole has no spin, and there is no spin–orbit coupling. Such an energy holds a constant of the PAW file, so only its shift is given, from a reference in the same supercell. Our own code aligns each cell with the perfect one by its far atoms' core levels, and takes out the potential of a charged defect's images, as Kumagai and Oba's point charges (Phys. Rev. B 89, 195205) in the crystal's calculated static permittivity. Bader charges are from critic2, with the smooth valence density summed in the whole density's basins, so they can differ from all-electron ones. The warm-ups start from neutral atoms' density, which in a charged cell draws a harmless warning from VASP's mixer (BRMIX).", "definitions": "A positive shift is to a higher binding energy. It's that between two peaks of one sample, with one Fermi level, in the limit of few defects. A defect that moves the Fermi level also moves all the peaks together, which isn't counted. A charged defect's own potential is counted, with no screening by free carriers or by a nearby defect of the other sign. The initial-state part is from the Kohn–Sham core level in the ground state, and the screening part is the rest, which is negative where the electrons screen the hole better than at the reference. The final state is the one that an SCF with a closed shell reached, and there are no satellites, widths or intensities. Few atoms lie beside a dilute defect, so a shift doesn't show that its peak could be seen. A small v is a vacancy.", "lab_check": "This method missed its lab check, whose mark was a mean miss of 25%. On 36 shifts of a host's atom with one or two known bonds changed, r²SCAN's mean miss was 0.63 eV, or 56% of the measured shifts' mean size (59% in HSE06 and 52% in PBEsol). Of the 34 that were measured at 0.3 eV or more, it gave 33 the right sign and 1 almost no shift, but it gave the smaller shift of Si–H in silicon the wrong sign. All are lines of O, C, Si, Ge or As, so no metal's line was checked, and none was measured at a lone defect in a bulk crystal. They are of the same bond at a surface, at an interface or in a film, where its strain, screening and charge differ. Our shift was too large in 13 of the 14 where our defect was charged (mostly O–H), and too small in 15 of the 22 where it was neutral. On 6 shifts between two forms of a guest, mostly in heavily doped or implanted samples, r²SCAN's mean miss was 2.55 eV (89%), with every sign right. Most of that miss is from two shifts in SiO₂ between forms of opposite charge, which it made about 2.5 times too large.", "known_error": "In our tests in r²SCAN, a cell about twice as large moved 35 shifts at 16 charged defects by a mean 0.02 eV (1.5% of their mean size) and at most 0.08, and 12 shifts at 6 neutral ones by a mean 0.04 eV (6%) and at most 0.15, at a deep defect in silicon. A cutoff of 600 eV with harder PAW files for the light elements moved 20 shifts by a mean 0.01 eV (0.7%). Like atoms' core levels in the perfect cells differ by up to 0.04 eV, and mostly by under 0.01, so a shift of under 0.1 eV means little. Searching 61 defects again, with three times the random moves, found a lower state at 7 of their 183 stable charges (4%).", "notes": ["In our tests on a few gas molecules, the frozen core of this PAW file for Si made Si 2p shifts about 10% larger than all-electron ΔSCF's in PySCF with bonds to F or Cl, and about 20% with bonds to O."], "lines": [{"line": "N 1s", "atom": "N1", "which": "the defect's own N", "neighbours_in_r²SCAN": "1 N at 1.41 Å and 2 Si at 1.71 Å", "Bader_charge_in_r²SCAN_e": -1.56, "against": "the line of N_C(+1) in the same crystal", "shift_eV": {"r²SCAN": -1.54, "HSE06": -1.58, "PBEsol": -1.39}, "agreement_between_methods": "The three methods agree on the sign. They span 0.19 eV, or 13% of their mean size.", "parts_in_r²SCAN_eV": {"initial_state": -2.03, "screening": 0.49}, "alignment_and_images_included_in_r²SCAN_eV": -0.3, "reference_sites_in_r²SCAN": [{"neighbours": "4 Si at 1.91 to 1.92 Å", "Bader_charge_e": -2.29}]}, {"line": "Si 2p", "atom": "Si3", "which": "the Si whose bonds the defect changes most, or one of several such, which is on or near a site of its own, 1.7 Å from the nearest part of the defect", "neighbours_in_r²SCAN": "1 N at 1.69 Å and 3 C at 1.85 to 1.88 Å", "Bader_charge_in_r²SCAN_e": 2.83, "against": "the line of Si on the same kind of site in the perfect crystal", "shift_eV": {"r²SCAN": -0.07, "HSE06": -0.08, "PBEsol": -0.1}, "shift_from_the_mean_line_of_all_its_sites_eV": {"r²SCAN": -0.06, "HSE06": -0.06, "PBEsol": -0.07}, "agreement_between_methods": "The three methods agree that it's within 0.1 eV of zero. They span 0.03 eV.", "parts_in_r²SCAN_eV": {"initial_state": -0.2, "screening": 0.13}, "alignment_and_images_included_in_r²SCAN_eV": 0.04, "reference_sites_in_r²SCAN": [{"share": 0.5, "neighbours": "4 C at 1.88 to 1.89 Å", "Bader_charge_e": 2.74, "shift_from_the_mean_eV": -0.02}, {"is_this_atom's": true, "share": 0.5, "neighbours": "4 C at 1.89 to 1.90 Å", "Bader_charge_e": 2.73, "shift_from_the_mean_eV": 0.02}]}, {"line": "C 1s", "atom": "C19", "which": "of the C at and around the defect, the one with the largest initial-state shift, which is on or near a site of its own, 3.1 Å from the nearest part of the defect", "neighbours_in_r²SCAN": "4 Si at 1.90 to 1.92 Å", "Bader_charge_in_r²SCAN_e": -2.71, "against": "the line of C on the same kind of site in the perfect crystal", "shift_eV": {"r²SCAN": 0.28, "HSE06": 0.29, "PBEsol": 0.28}, "shift_from_the_mean_line_of_all_its_sites_eV": {"r²SCAN": 0.31, "HSE06": 0.32, "PBEsol": 0.3}, "agreement_between_methods": "The three methods agree on the sign. They span 0.01 eV, or 4% of their mean size.", "parts_in_r²SCAN_eV": {"initial_state": 0.33, "screening": -0.05}, "alignment_and_images_included_in_r²SCAN_eV": 0.04, "reference_sites_in_r²SCAN": [{"share": 0.5, "neighbours": "4 Si at 1.88 to 1.90 Å", "Bader_charge_e": -2.73, "shift_from_the_mean_eV": -0.03}, {"is_this_atom's": true, "share": 0.5, "neighbours": "4 Si at 1.89 Å", "Bader_charge_e": -2.73, "shift_from_the_mean_eV": 0.03}]}], "structure_in_r²SCAN": {"shape": "One N lies 0.69 Å from a 4-fold site of C, with 1 N at 1.41 Å and 2 Si at 1.71 Å. One N lies 0.73 Å from a 4-fold site of C, with 1 N at 1.41 Å and 2 Si at 1.69 to 1.71 Å. Those two atoms are 1.41 Å apart. The site of C that holds N and N is of kind 1 of 2, which has 4 Si at 1.88 to 1.90 Å in the perfect crystal.", "largest_force_eV_per_Å": 0.01, "triplet_above_the_closed_shell_at_this_structure_and_k_point_eV": 2.95, "nearest_and_most_shifted_atoms": {"columns": "atom, x, y and z (Å from the defect's middle), Bader charge (e), and initial-state shift (eV; C 1s, N 1s and Si 2p) from its own site in the perfect crystal, or for one of the defect's own atoms from its reference", "rows": ["N1 -0.003 -0.609 0.351 -1.56 -2.03", "N2 0.004 0.610 -0.351 -1.54 -1.99", "Si3 0.000 0.152 -1.977 +2.83 -0.20", "Si4 0.006 2.005 0.635 +2.83 -0.09", "Si5 1.593 -1.041 0.796 +2.83 -0.07", "Si6 -1.599 -1.051 0.793 +2.84 -0.06", "C7 0.002 1.908 -2.558 -2.75 -0.33", "C8 1.576 -2.747 0.095 -2.75 -0.24", "C9 -1.585 -2.763 0.094 -2.74 -0.20", "C10 -1.565 2.777 0.060 -2.75 -0.21", "C11 1.576 2.791 0.060 -2.75 -0.18", "C12 -1.571 -0.916 2.649 -2.75 -0.11", "C13 1.569 -0.913 2.652 -2.75 -0.11", "C14 1.518 -0.852 -2.450 -2.73 +0.02", "C15 -1.520 -0.857 -2.448 -2.73 +0.03", "Si16 0.002 -3.587 0.705 +2.74 -0.01", "C17 -3.014 -0.009 0.098 -2.71 +0.25", "C18 3.011 0.002 0.097 -2.70 +0.26", "C19 0.002 1.769 2.521 -2.71 +0.33"]}, "references": {"N_C(+1)": "One N lies on a 4-fold site of C, with 4 Si at 1.91 to 1.92 Å. The site of C that holds N is of kind 1 of 2, which has 4 Si at 1.88 to 1.90 Å in the perfect crystal."}, "primitive_cell_Å": ["3.0779 0.0000 0.0000", "-1.5390 2.6655 0.0000", "0.0000 0.0000 10.0772"], "supercell_matrix": [[0, 4, 0], [2, -1, -1], [-5, -2, 0]], "nearest_image_Å": 12.3}, "run_times": ["r²SCAN relaxation in VASP, with core levels and a triplet's single point, 2 runs (160 to 161 atoms): 338 to 750 s each on 16 vCPUs (AMD EPYC).", "r²SCAN relaxation of the perfect cell in VASP, with core levels and Bader charges (160 atoms): 369 s on 16 vCPUs (AMD EPYC).", "r²SCAN single point in VASP, and its Bader charges in critic2, 3 runs (160 to 161 atoms): 174 to 254 s each on 16 vCPUs (AMD EPYC).", "r²SCAN single points without a core hole and with each, in VASP, from a semilocal warm-up, 4 runs (160 to 161 atoms): 234 to 834 s each on 16 vCPUs (AMD EPYC, Intel Xeon).", "HSE06 single point without a core hole, in VASP, from a semilocal warm-up, 3 runs (160 to 161 atoms): 543 to 729 s each on 16 vCPUs (AMD EPYC).", "HSE06 single point with a core hole, in VASP, from a semilocal warm-up, 8 runs (160 to 161 atoms): 397 to 755 s each on 16 vCPUs (AMD EPYC).", "PBEsol single points without a core hole and with each, in VASP, from a semilocal warm-up, 4 runs (160 to 161 atoms): 180 to 445 s each on 16 vCPUs (AMD EPYC).", "PBEsol single point without a core hole, in VASP, from a semilocal warm-up (160 atoms): 72 s on 16 vCPUs (AMD EPYC)."]}